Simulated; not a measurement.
{"formula": "C7H14CdN2O11P2", "space_group": "P-1", "property": "effective masses", "method": {"name": "r²SCAN+rVV10 without spin–orbit coupling or phonons, as the bare bands' conductivity masses, averaged over each edge's carriers at 300 K", "program": "The DFT code and BoltzTraP2 26.3.1"}, "notes": ["A carrier's mass is the harmonic mean over directions.", "The distance to the next band is the least at one k-point, among the states within 0.1 eV of the edge.", "A density-of-states mass gives the effective density of states at 300 K, and can lie under the conductivity mass where a band isn't parabolic.", "Values are capped at 50 mₑ. A heavier mass is only rough, and the interpolation's noise can make it far too light.", "Coordinates of k are in the reciprocal axes of the conventional cell.", "The remaining notes are on the crystal's structure and ground state.", "The gap in r²SCAN+rVV10 is typically 20 to 30% too narrow, by our tests."], "caution": "Some of these results are doubtful; see the notes after them.", "values": {"electron_mass_mₑ": "over 50", "electron_masses_by_direction_mₑ": {"at 13° from b": "over 50", "at 22° from a": "over 50", "at 17° from the normal to the ab plane": "over 50"}, "electron_density_of_states_mass_mₑ": 23, "effective_density_of_conduction_states_at_300_K_per_cm3": 2.7e+21, "conduction_bottom_at": "zone-boundary point k = (0.5, 0.5, 0)", "distance_to_the_next_conduction_band_eV": 0.0, "hole_mass_mₑ": 6.4, "hole_masses_by_direction_mₑ": {"at 10° from [111]": 4.4, "at 11° from the normal to the bc plane": 6.9, "at 10° from [01−1]": 10}, "hole_density_of_states_mass_mₑ": 4.5, "effective_density_of_valence_states_at_300_K_per_cm3": 2.4e+20, "valence_top_at": "zone-boundary point k = (0.5, 0.5, 0.5)", "distance_to_the_next_valence_band_eV": 0.08}, "structure": {"cell": {"a": 8.048, "b": 9.174, "c": 10.582, "alpha": 69.48, "beta": 70.54, "gamma": 70}, "sites": [["N", "2i", 0.0016, 0.3524, 0.3098], ["N", "2i", 0.2395, 0.6635, 0.4913], ["H", "2i", 0.0824, 0.8572, 0.6515], ["H", "2i", 0.0791, 0.4297, 0.2409], ["H", "2i", 0.1794, 0.487, 0.9393], ["H", "2i", 0.2242, 0.785, 0.4813], ["H", "2i", 0.2705, 0.1632, 0.9201], ["H", "2i", 0.26, 1.0039, 0.7069], ["H", "2i", 0.295, 0.2338, 0.4953], ["H", "2i", 0.3323, 0.947, 0.5714], ["H", "2i", 0.3789, 0.6238, 0.9807], ["H", "2i", 0.4452, 0.6843, 0.3129], ["H", "2i", 0.4564, 0.0482, 0.8722], ["H", "2i", 0.4818, 0.1356, 0.2908], ["H", "2i", 0.4981, 0.4003, 0.3058], ["H", "2i", 0.5229, 0.7215, 0.9293], ["Cd", "2i", 0.1804, 0.8752, 0.0834], ["C", "2i", 0.0197, 0.2061, 0.2769], ["C", "2i", 0.0271, 0.3173, 0.7037], ["C", "2i", 0.127, 0.5797, 0.5952], ["C", "2i", 0.148, 0.4182, 0.5962], ["C", "2i", 0.2818, 0.3561, 0.4931], ["C", "2i", 0.3687, 0.6017, 0.3903], ["C", "2i", 0.3948, 0.4474, 0.388], ["P", "2i", 0.0146, 0.7368, 0.8996], ["P", "2i", 0.2427, 0.0657, 0.2947], ["O", "2i", 0.0407, 0.8798, 0.9234], ["O", "2i", 0.0481, 0.1778, 0.6968], ["O", "2i", 0.0951, 0.6245, 0.202], ["O", "2i", 0.1473, 0.3244, 0.0018], ["O", "2i", 0.1984, 0.6012, 0.8971], ["O", "2i", 0.2336, 0.9727, 0.445], ["O", "2i", 0.306, 0.9612, 0.1957], ["O", "2i", 0.3249, 0.0637, 0.8903], ["O", "2i", 0.3535, 0.923, 0.6638], ["O", "2i", 0.3686, 0.1837, 0.2474], ["O", "2i", 0.4354, 0.6787, 0.0123]], "relaxed_in": "r²SCAN+rVV10", "starting_structure": "a measured one from the Crystallography Open Database"}, "ground_state": {"method": "r²SCAN+rVV10", "program": "dft", "energy_above_hull_meV_per_atom": 146, "magnetic_order": "none"}, "notes_on_the_results": {"notes": ["Electrons, whose edge lies at the zone-boundary point k = (0.5, 0.5, 0): 130 mₑ at 13° from b, 200 at 22° from a and 380 at 17° from the normal to the ab plane, with a harmonic mean of 190. Their density-of-states mass, with all bands and valleys, is 22.9 mₑ. At the edge's own wavevector, the next band lies 0.03 eV higher. Among the states within 0.1 eV of the edge, that vertical distance falls to zero.", "HSE06 puts the conduction bottom near k = (0.33, −0.33, 0.17), so the electrons' masses may differ from these."], "on_the_method": {"known_error": "We have no test on bands as narrow as its electrons' and holes', whose masses depend strongly on the functional, and whose real carriers often hop as small polarons."}}, "run_times": {"this_property": ["r²SCAN+rVV10 single point with band energies, 5 runs (74 atoms, 18 k-points): from 10 s (bands at 1 k-point) to 91 s (bands at 320 k-points) on 16 vCPUs (AMD EPYC), summing to 4.8 min.", "BoltzTraP2, band interpolation and Boltzmann transport (74 atoms, 4 bands, 188 irreducible k-points): 3 s on 4 vCPUs (AMD EPYC).", "Together these used 77 vCPU-minutes."]}}